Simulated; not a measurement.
{"formula": "Ba2RhAu3Sn4", "space_group": "P-4m2", "property": "orbital make-up of the electronic states", "method": {"name": "r²SCAN, with Löwdin's projections of the states", "program": "our DFT code", "known_error": "In our tests on 61 crystals, our DFT code and VASP agreed within 0.05 eV on a centre and 1 point on a share nine times in ten, but another choice of orbitals often changes a share by 10 to 60% of itself, and typically moves a centre by 0.1 eV, or by 0.3 for an early metal's d and 0.7 for a metal's p."}, "notes": ["Our DFT code projects the states on free atoms' orbitals, made orthogonal by Löwdin's method, and our own script averages over energy, so counts and shares are approximate.", "A shell's centre is the mean energy of the middle 80% of its filled states, over all its element's atoms, and its marks are the means around their 10% and 90% points. Its count includes its share of the bonds, so a formally empty shell has one too.", "Energies are from the Fermi level, and states are counted down to −12 eV, or −17 for Ba 5p, Sn 5s and Sn 5p. A shell may have gaps between its marks, so its centre is a mean and needn't be a level. Weight in a distant band can pull a mark far out, and the centre too.", "Densities of states are of both spins, and are converged to about 5%, except beside narrow peaks and in dips. Those at the Fermi level are averaged over about 0.1 eV, so beside a steep edge they take in its tail.", "The rest of the states lies in shells that aren't named, such as most elements' outer s, or in no orbital, as between the atoms. Most metals' empty p shells aren't projected on, so their neighbours' counts and shares take in part of that weight.", "The empty d shell of Ba is projected on for the shares, and not for the counts.", "The d shell of Ba is wide enough to take in part of the neighbours' states, so its weight at the Fermi level can be too high.", "These states are calculated without spin–orbit coupling, which would split Au 5d, Ba 5p and Sn 5p."], "values": {"filled_shells": {"Ba 5p": {"electrons_per_atom": 6.0, "centre_eV": -13.72, "lower_mark_eV": -13.8, "upper_mark_eV": -13.2}, "Rh 4d": {"electrons_per_atom": 8.6, "centre_eV": -1.94, "lower_mark_eV": -3.2, "upper_mark_eV": -0.7}, "Au 5d": {"electrons_per_atom": 9.7, "centre_eV": -5.0, "lower_mark_eV": -5.8, "upper_mark_eV": -3.7}, "Sn 5s": {"electrons_per_atom": 1.6, "centre_eV": -7.41, "lower_mark_eV": -9.4, "upper_mark_eV": -2.4}, "Sn 5p": {"electrons_per_atom": 3.0, "centre_eV": -2.91, "lower_mark_eV": -6.5, "upper_mark_eV": -0.5}}, "states_at_the_fermi_level_per_eV_per_atom": 0.56, "mean_states_per_eV_per_atom_in_ranges_from_the_fermi_level": {"−1.5 to 0 eV": 0.57, "−0.3 to 0 eV": 0.48, "0 to 0.3 eV": 0.52, "0 to 1.5 eV": 0.4}, "shares_at_the_fermi_level_percent": {"Sn 5p": 41, "Ba 5d": 21, "Rh 4d": 18, "Au 5d": 6, "Sn 5s": 5, "the rest": 9}, "states_at_the_fermi_level_per_eV_per_atom_of_its_element": {"Ba 5d": 0.58, "Rh 4d": 0.99, "Au 5d": 0.12, "Sn 5s": 0.074, "Sn 5p": 0.57}}, "structure": {"cell": {"a": 4.795, "c": 11.149}, "sites": [["Ba", "2g", 0, 0.5, 0.2435], ["Rh", "1a", 0, 0, 0], ["Au", "1b", 0.5, 0.5, 0], ["Au", "2g", 0, 0.5, 0.6366], ["Sn", "1c", 0.5, 0.5, 0.5], ["Sn", "1d", 0, 0, 0.5], ["Sn", "2g", 0, 0.5, 0.8864]], "relaxed_in": "r²SCAN", "starting_structure": "a calculated one from the Alexandria database"}, "ground_state": {"method": "r²SCAN", "program": "our DFT code", "energy_above_hull_meV_per_atom": 39, "magnetic_order": "none"}, "notes_on_the_results": {"notes": ["Within 1.5 eV of the Fermi level the density of states, per eV and atom and averaged over about 0.1 eV, is highest (0.92) at the lower end of that range. Within 1.5 eV of the Fermi level it is lowest (0.29) at +1.20 eV."]}, "run_times": {"this_property": ["Our DFT code, r²SCAN single point with density of states, 2 runs (10 atoms, 256 k-points, 1,176-point k-mesh for the density of states): 43 to 47 s each on 16 vCPUs (AMD EPYC).", "Of these, the runs added for the analysis of the shells (methods run: r²SCAN) used 13 vCPU-minutes.", "Of these, the runs added for the analysis of the Fermi level (methods run: r²SCAN) used 11 vCPU-minutes.", "A calculation may also rest on runs that weren't added for it."]}}